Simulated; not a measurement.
{"formula": "MgPdZn11", "space_group": "C2/m", "property": "Bader charges", "method": {"name": "r²SCAN, with Bader's analysis of the density", "program": "our DFT code", "known_error": "In our tests on over 100 crystals, our DFT code's and VASP's mean charges of an element differed by 0.01 e in the median, and by about 0.3 e at most, in perchlorates, where our DFT code's match a calculation with all the electrons."}, "notes": ["Sites are numbered by element in the order of the structure's list, and are given only where an element's atoms differ by 0.05 e or more.", "A Bader charge is not an oxidation state: in a salt it's usually smaller, and in an alloy it also counts how the atoms share the space.", "Our own script averages the atoms' charges, and gives any maximum of the density on a bond between two like atoms of a non-metal or metalloid to those atoms.", "Electrons between the atoms, as in an electride, count as an atom's unless the density has a maximum there."], "values": {"mean_charges_e": {"Mg": 1.61, "Pd": -0.9, "Zn": -0.06}, "charges_of_unlike_sites_e": {"Zn1": 0.01, "Zn2": -0.16, "Zn3": -0.1, "Zn4": 0.0}, "mean_basin_volumes_Å3": {"Mg": 7.1, "Pd": 19.3, "Zn": 15.4}}, "structure": {"cell": {"a": 5.134, "b": 12.554, "c": 6.539, "beta": 112.04}, "sites": [["Mg", "2a", 0, 0, 0], ["Pd", "2c", 0, 0, 0.5], ["Zn", "2d", 0, 0.5, 0.5], ["Zn", "4e", 0.25, 0.25, 0], ["Zn", "8j", 0.1056, 0.3895, 0.2156], ["Zn", "8j", 0.168, 0.1743, 0.3533]], "relaxed_in": "r²SCAN", "starting_structure": "a calculated one from the Alexandria database"}, "ground_state": {"method": "r²SCAN", "program": "our DFT code", "energy_above_hull_meV_per_atom": 52, "magnetic_order": "none"}, "run_times": {"this_property": ["Our DFT code, r²SCAN single point with Bader charges (13 atoms, 450 k-points): 31 s on 16 vCPUs (Intel Xeon)."]}}